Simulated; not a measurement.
{"formula": "NbVMo2", "space_group": "Pmma", "property": "optical response and colour of a metal", "method": {"name": "r²SCAN", "program": "dft", "known_error": "In our tests on 21 metals, its reflectance near 633 nm missed the measured one by 4 percentage points in the median, but by 19 to 28 in copper, TiN and AuAl₂, and in an earlier test by 38 in VN."}, "notes": ["The spectrum is that of independent particles, without local fields or spin–orbit coupling. The free electrons' damping isn't calculated, but taken as 0.1 eV. The transitions between bands are smeared by 0.1 eV, and their lifetimes, which would smooth peaks and dips, are left out.", "A reflectance is a flat surface's at normal incidence, and the colour is that of its mirror reflection in daylight. They and ε are means over polarisations. The film is free-standing and has that mean ε, and the sunlight is AM1.5G. The sphere is far smaller than the wavelength, and a value for a range is a mean over photon energy.", "The lowest plasmon is taken as the first energy at which ε₁ rises through zero with an ε₂ under 2, or under 5 if that zero is sharp. The strongest peak of energy loss can lie far higher. Over 8 eV ε₁ often grazes zero, so the plasmon can be many eV wide, and another zero could have counted. Its energy hasn't been tested against measurement."], "structure": {"cell": {"a": 4.464, "b": 3.151, "c": 8.823}, "sites": [["Nb", "2e", 0.25, 0, 0.1306], ["V", "2e", 0.25, 0, 0.6193], ["Mo", "2f", 0.25, 0.5, 0.3847], ["Mo", "2f", 0.25, 0.5, 0.8663]], "relaxed_in": "r²SCAN", "starting_structure": "a calculated one from the Alexandria database"}, "values": {"unscreened_plasma_energy_of_free_electrons_eV": 7.24, "least_unscreened_plasma_energy_over_polarisations_eV": 6.18, "polarisation_of_plasmon_and_onset": "along b", "lowest_plasmon_eV": 11.19, "interband_onset_eV": null, "reflectance_percent": {"450 nm": 56, "550 nm": 60, "633 nm": 60, "650 nm": 60}, "permittivity_at_633_nm": {"ε1": -2.4, "ε2": 27}, "interband_ε2": {"0.5 eV": 85, "0.75 eV": 53, "1 eV": 37, "1.25 eV": 33, "1.5 eV": 30, "2 eV": 26, "3 eV": 22, "5 eV": 17}, "plasmonic_quality_−ε1/ε2_at_633_nm": 0.09, "colour_CIELAB": {"L*": 82, "a*": -1, "b*": 3, "C*": 3}, "sunlight_absorbed_by_an_opaque_piece_percent": 32, "daylight_through_a_10_nm_film_percent": 16, "width_of_hyperbolic_range_eV": 0.0, "absorption_of_a_small_sphere_in_water_um2_per_um3": {"400 to 700 nm": 11, "700 to 1350 nm": 3.7}, "mean_interband_ε2_from_800_to_2500_nm": 44}, "ground_state": {"method": "r²SCAN", "program": "dft", "energy_above_hull_meV_per_atom": 27, "magnetic_order": "none"}, "notes_on_the_results": {"notes": ["The free electrons' plasma energy is 7.24 eV (7.5 along a, 7.9 along b and 6.2 along c). The plasmon is given for light polarised along b, where the crystal conducts best. With the transitions between bands, the lowest plasmon lies at 11.19 eV, where that polarisation's ε₁ rises through zero and ε₂, with the free electrons' part, is 0.77.", "For light polarised along b, the ε₂ of the transitions between bands is already over 1 at 0.3 eV, the lowest energy that is looked at, so no onset is given. A clear window, in which it stays under 1 just above the plasmon, is looked for only where the plasmon lies under 5 eV.", "The absorption of a small sphere of it in water has no strong, clear peak between 0.5 and 5 eV, but rises to 26 μm² per μm³ by 5 eV. The sphere's plasmon needs ε₁ near −3.5 and a small ε₂.", "From 3.36 eV to 3.88 eV, ε₁ is negative for one polarisation and positive for another, and that is the widest of several such stretches. But to count as hyperbolic it has to be larger in size than ε₂ in both, and no such range is 0.05 eV wide. Within that stretch it comes nearest at 3.72 eV, where ε is 1.9 + 23i along a, −0.02 + 22i along b and −1.8 + 22i along c."]}, "run_times": {"this_property": ["r²SCAN single point with independent-particle optics (8 atoms, 504 k-points, 252-point k-mesh for the optics, 134 bands, k·p interpolation between the k-points): 2.0 min on 4 vCPUs (AMD EPYC)."]}}